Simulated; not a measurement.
{"formula": "Ba2MgSb2", "space_group": "Ibam", "property": "Mössbauer parameters", "of": {"nucleus": "121Sb"}, "method": {"name": "r²SCAN+rVV10", "program": "dft", "known_error": "In our tests its isomer shifts missed 16 measured ones by 0.5 mm/s on average, and its quadrupole couplings missed 83 measured ones of various elements, three of them Sb's, by 10% in the median."}, "notes": ["The parameters are for atoms at rest. Velocities are for the γ ray of 37.13 keV. The coupling is eQVzz, for the ground level's tabulated quadrupole moment Q of −543 mb (Stone, IAEA, INDC(NDS)-0833, 2021).", "The isomer shift is against InSb, from the density at the nucleus by a straight line that is fitted to the measured shifts of 16 sites. In our tests that line put InSb itself at +0.47 mm/s, and not at zero. How well it ranks similar crystals hasn't been tested.", "Spin–orbit coupling is left out, which can move the gradients at and beside Sb. In our tests it moved some heavy elements' by next to nothing, and Bi's in Bi₂Se₃ by over half.", "Where the asymmetry is near 1, the signs and Vzz's axis say little.", "The remaining notes are on the crystal's structure and ground state.", "Without spin–orbit coupling, a narrow gap in r²SCAN+rVV10 of a compound of Sb, Te, Hg or Tl can be too wide as well as too narrow."], "values": {"sites": {"Sb": {"isomer_shift_mm_per_s": 1.28, "quadrupole_coupling_mm_per_s": 2.13, "Vzz_1e21_V_per_m2": -4.85, "asymmetry": 0.88, "Vzz_axis": "at 85° to its shortest bond (to Mg)"}}}, "structure": {"cell": {"a": 7.424, "b": 14.312, "c": 7.047}, "sites": [["Ba", "8j", 0.1887, 0.3589, 0], ["Mg", "4a", 0, 0, 0.25], ["Sb", "8j", 0.2141, 0.1128, 0]], "relaxed_in": "r²SCAN+rVV10", "starting_structure": "a guess, made by putting other elements into another crystal's structure, and relaxing or resizing it with learned potentials"}, "ground_state": {"method": "r²SCAN+rVV10", "program": "dft", "energy_above_hull_meV_per_atom": 0, "magnetic_order": "none"}, "notes_on_the_results": {"notes": ["By Löwdin's projections, Sb's valence shell holds 1.60 s and 4.31 p electrons, of which the p orbital along the axis of Vzz holds 1.45 electrons, and the two across it 1.43 each on average. These counts move charge from anions to cations, so they compare only between sites with like neighbours, and to about 0.03 electron. In our tests an imbalance of under 0.2 electron followed the gradient poorly. In a few test crystals an s electron was worth about −19 mm/s of shift, and a p electron +1."]}, "run_times": {"this_property": ["r²SCAN+rVV10 single point with electric field gradients (10 atoms, 120 k-points): 23 s on 4 vCPUs (AMD EPYC).", "r²SCAN+rVV10 single point (10 atoms, 120 k-points): 30 s on 4 vCPUs (AMD EPYC).", "Together these used 3.5 vCPU-minutes."]}}